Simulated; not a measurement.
{"material": "P4/nmm Ta₂Se(001) on Cmcm ZrSi₂(010)", "family": "joints between two conductors", "design": {"substrate": "ZrSi2", "film": "Ta2Se", "fit": 1}, "method": "One abrupt interface between two stoichiometric slabs in vacuum, at 0 K, with the film strained to the substrate. Indices are on the axes of each space group's standard setting. Each crystal was relaxed beforehand in r²SCAN+rVV10 in VASP. The learned potential PET-MAD ranked its faces and endings, and with D3 chose the arrangement, and but for magnetic metals and some other magnets set the film's thinning and inner displacements and each slab's far face, which DFT holds as they are. r²SCAN+rVV10 in our DFT code (PAW, 480 eV, dipole correction) relaxed up to 6 Å on each side of the interface, and the same atoms of each slab alone, for up to three pairs of endings. The values are those of the pair with the highest work of separation less the cost of its two cuts, which is the potential's less what the bare slabs gain in DFT. That pair's bare substrate is then looked up in a table, made once beforehand, of the slabs that this library's calculations relaxed for the same cut of that face. The lowest in the same cell and on the same k-mesh is taken, unless one on another mesh, or in a smaller cell that tiles this one, is clearly lower. Any with more paired anions is passed over. The table's slab is run as it stands, in this cell and on this k-mesh, and here it's 0.18 J/m² lower than the search's own. So the work of separation, the substrate's bare levels and the contact potential are that slab's. The bare film is the search's own, and may not be its lowest.", "check_against_measurements": {"summary": "The works were compared with published values for 30 pairs. The 6 pairs of solid elements, whose values rest on estimated surface energies, were 0.27 J/m² off (root mean square), but the 24 of a metal on a carbide, nitride or boride, mostly measured as liquid drops and then raised by 28% (the median by which the solid metals' calculated surface energies exceed their liquids' measured surface tensions), were 1.3 J/m² too high on average, and their differences hardly beat predicting none (1.15 against 1.26 J/m²). The work functions of 41 faces, nearly all of elements, were 0.31 eV off, and 0.11 eV too low on average. Works between other compounds, and the distance, are unchecked. About a fifth of the library was added after this comparison: most of its magnets, ordered alloys and semimetals, every crystal of over 24 atoms, and those with Pr, Nd or a noble gas.", "properties": {"work of separation": {"bar": "missed, with an error in a change of 1.18 J/m², against a bar of 0.45 and 1.44 for predicting no change", "least_change_taken_as_resolved": "1.45 J/m²"}, "contact potential": {"bar": "missed, with an error in a change of 0.41 eV, against a bar of 0.30 and 0.82 for predicting no change", "least_change_taken_as_resolved": "0.45 eV"}}}, "warnings": ["Nothing tests how far the two crystals would react in time, or whether this interface could be grown. Other faces, endings or oxygen contents can give very different values."], "caution": "Some of these results are doubtful; see the notes after them.", "substrate": {"formula": "ZrSi2", "space_group": "Cmcm", "lattice_lengths_A": [3.682, 14.811, 3.664], "face": "(010)", "cells_in_the_ending": 1, "outer_planes_before_relaxing": "Zr, Si at 0.8 Å, Si at 2.3 Å", "on_the_relaxed_bare_face": "each element's outermost atom lies at a depth of 0.0 Å for Si and 1.0 Å for Zr", "bare_work_function_eV": 4.28}, "film": {"formula": "Ta2Se", "space_group": "P4/nmm", "lattice_lengths_A": [3.366, 3.366, 9.98], "face": "(001)", "cells_in_the_ending": 1, "outer_planes_before_relaxing": "Se, Ta at 1.2 Å, Ta at 2.8 Å", "on_the_relaxed_bare_face": "each element's outermost atom lies at a depth of 0.0 Å for Se and 1.3 Å for Ta", "note": "The lattice lengths are the unstrained crystal's, and the bare levels the strained film's.", "bare_work_function_eV": 3.71}, "fit": "5 cells of Ta₂Se(001) on 4 of ZrSi₂(010), with [2-10] along [001], in 54.0 Å² and 108 atoms; the film is strained by −2.2% and −2.7% in the plane and +2.8% along its normal", "values": {"work_of_separation_J_per_m2": 1.33, "shortest_distance_across_A": 2.66, "contact_potential_eV": -0.57}, "standard_errors": {}, "definitions": {"work_of_separation_J_per_m2": "The energy to part the interface into two relaxed slabs, with the film still strained.", "shortest_distance_across_A": "The shortest distance between an atom of the substrate and one of the film.", "contact_potential_eV": "The film's work function less the substrate's, on the bare faces that join."}, "search": ["the learned potential PET-MAD, with D3's dispersion, relaxed 30 placings of 3 pairs of endings, and has a work of separation of 1.69 J/m² for this one, against its own bare slabs", "ZrSi₂ ends, before relaxing and in one cell of its face, in Zr, Si at 0.8 Å, Si at 2.3 Å", "Ta₂Se ends, before relaxing and in one cell of its face, in Se, Ta at 1.2 Å, Ta at 2.8 Å"], "other_endings": ["with ZrSi₂ ending in Si, Zr at 0.8 Å, Si₂ at 2.9 Å, the search's own cells rank 0.58 J/m² behind in the same DFT, and that pair was taken no further", "with ZrSi₂ ending in Si₂, Zr at 2.1 Å, Si at 2.9 Å, the search's own cells rank 0.72 J/m² behind in the same DFT, and that pair was taken no further"], "bonding": "shortest distance across 2.66 Å (Se–Zr, the film's atom first); contacts within 1.17 times their covalent radii and 0.7 Å of both atoms' shortest: Se–Zr 16.7 per nm² at 2.66–3.20 Å, Ta–Zr 1.9 per nm² at 3.50 Å", "structure": {"cell_A": [[7.327, 0.0, 0.0], [0.0, 7.364, 0.0], [0.0, 0.0, 46.08]], "symbols": "Si Si Zr Si Si Zr Si Si Zr Si Si Zr Si Si Zr Si Si Zr Si Si Zr Si Si Zr Si Si Zr Si Si Zr Si Si Zr Si Si Zr Si Si Zr Si Si Zr Si Si Zr Si Si Zr Se Ta Ta Ta Ta Se Se Ta Ta Ta Ta Se Se Ta Ta Ta Ta Se Se Ta Ta Ta Ta Se Se Ta Ta Ta Ta Se Se Ta Ta Ta Ta Se Se Ta Ta Ta Ta Se Se Ta Ta Ta Ta Se Se Ta Ta Ta Ta Se Se Ta Ta Ta Ta Se", "substrate_atoms": 48, "positions_from_the_learned_potential_A": [[0.91, 1.84, 6.78], [2.75, 0.0, 6.78], [2.75, 1.84, 8.95], [0.91, 7.36, 9.69], [2.75, 3.68, 11.25], [0.92, 1.84, 12.04], [0.92, 3.68, 14.18], [2.75, 1.84, 14.18], [2.76, 7.36, 16.31], [0.92, 1.81, 17.11], [2.76, 1.84, 18.67], [0.92, 3.68, 19.15], [0.91, 5.52, 6.78], [2.75, 3.68, 6.78], [2.75, 5.52, 8.95], [0.91, 3.68, 9.69], [2.75, 7.36, 11.25], [0.92, 5.52, 12.04], [0.92, 7.36, 14.18], [2.75, 5.52, 14.18], [2.76, 3.68, 16.32], [0.92, 5.56, 17.12], [2.74, 5.55, 18.68], [0.92, 0.0, 19.44], [4.57, 1.84, 6.78], [6.41, 0.0, 6.78], [6.41, 1.84, 8.95], [4.58, 7.36, 9.69], [6.41, 3.68, 11.25], [4.58, 1.84, 12.04], [4.58, 3.68, 14.18], [6.41, 1.84, 14.18], [6.4, 7.36, 16.31], [4.59, 1.83, 17.16], [6.42, 1.81, 18.68], [4.58, 3.68, 19.44], [4.57, 5.52, 6.78], [6.41, 3.68, 6.78], [6.41, 5.52, 8.95], [4.58, 3.68, 9.69], [6.41, 7.36, 11.25], [4.58, 5.52, 12.04], [4.58, 7.36, 14.18], [6.41, 5.52, 14.18], [6.4, 3.68, 16.32], [4.57, 5.54, 17.16], [6.4, 5.52, 18.68], [4.58, 0.0, 19.43], [6.06, 4.42, 39.3], [3.86, 5.15, 38.05], [6.06, 4.42, 36.41], [3.86, 5.15, 34.86], [6.06, 4.42, 33.19], [3.86, 5.15, 31.92], [6.06, 4.42, 29.09], [3.86, 5.16, 27.82], [6.06, 4.42, 26.15], [3.86, 5.15, 24.61], [6.05, 4.44, 22.95], [3.87, 5.18, 21.69], [0.19, 1.47, 39.3], [5.32, 2.21, 38.05], [0.2, 1.47, 36.41], [5.32, 2.21, 34.86], [0.2, 1.47, 33.19], [5.32, 2.21, 31.92], [0.19, 1.47, 29.09], [5.32, 2.21, 27.82], [0.19, 1.47, 26.15], [5.33, 2.22, 24.61], [0.18, 1.47, 22.95], [5.31, 2.19, 21.69], [3.12, 2.95, 39.3], [0.93, 3.68, 38.05], [3.13, 2.95, 36.41], [0.93, 3.68, 34.86], [3.13, 2.94, 33.19], [0.93, 3.68, 31.92], [3.13, 2.94, 29.09], [0.93, 3.68, 27.82], [3.13, 2.94, 26.15], [0.93, 3.68, 24.63], [3.13, 2.93, 22.95], [0.93, 3.68, 21.77], [4.59, 0.0, 39.3], [2.39, 0.73, 38.05], [4.59, 7.36, 36.41], [2.39, 0.74, 34.86], [4.59, 7.36, 33.19], [2.39, 0.74, 31.92], [4.59, 7.36, 29.09], [2.39, 0.74, 27.82], [4.59, 7.36, 26.15], [2.39, 0.74, 24.61], [4.59, 0.0, 22.92], [2.42, 0.72, 21.68], [1.66, 5.89, 39.3], [6.79, 6.63, 38.05], [1.66, 5.89, 36.41], [6.79, 6.63, 34.86], [1.66, 5.89, 33.19], [6.79, 6.63, 31.92], [1.66, 5.89, 29.09], [6.79, 6.63, 27.82], [1.66, 5.89, 26.15], [6.79, 6.63, 24.61], [1.68, 5.9, 22.95], [6.76, 6.65, 21.69]], "relaxed_positions_A": [[0.91, 1.84, 6.78], [2.75, 0.0, 6.78], [2.75, 1.84, 8.95], [0.91, 7.36, 9.69], [2.75, 3.68, 11.25], [0.92, 1.84, 12.04], [0.92, 3.68, 14.18], [2.75, 1.84, 14.18], [2.75, 7.36, 16.32], [0.91, 1.83, 17.14], [2.75, 1.85, 18.71], [0.92, 3.68, 19.2], [0.91, 5.52, 6.78], [2.75, 3.68, 6.78], [2.75, 5.52, 8.95], [0.91, 3.68, 9.69], [2.75, 7.36, 11.25], [0.92, 5.52, 12.04], [0.92, 7.36, 14.18], [2.75, 5.52, 14.18], [2.76, 3.68, 16.32], [0.92, 5.53, 17.14], [2.74, 5.53, 18.71], [0.92, 0.0, 19.41], [4.57, 1.84, 6.78], [6.41, 0.0, 6.78], [6.41, 1.84, 8.95], [4.58, 7.36, 9.69], [6.41, 3.68, 11.25], [4.58, 1.84, 12.04], [4.58, 3.68, 14.18], [6.41, 1.84, 14.18], [6.41, 7.36, 16.32], [4.58, 1.83, 17.19], [6.42, 1.83, 18.71], [4.58, 3.68, 19.45], [4.57, 5.52, 6.78], [6.41, 3.68, 6.78], [6.41, 5.52, 8.95], [4.58, 3.68, 9.69], [6.41, 7.36, 11.25], [4.58, 5.52, 12.04], [4.58, 7.36, 14.18], [6.41, 5.52, 14.18], [6.4, 3.68, 16.32], [4.58, 5.53, 17.19], [6.41, 5.51, 18.71], [4.58, 0.0, 19.47], [6.05, 4.42, 39.4], [3.86, 5.15, 38.14], [6.06, 4.42, 36.5], [3.86, 5.16, 34.95], [6.06, 4.42, 33.28], [3.86, 5.16, 32.02], [6.05, 4.42, 29.18], [3.86, 5.16, 27.91], [6.05, 4.42, 26.24], [3.85, 5.15, 24.68], [6.04, 4.43, 23.01], [3.86, 5.2, 21.7], [0.19, 1.48, 39.4], [5.32, 2.21, 38.14], [0.19, 1.47, 36.5], [5.32, 2.21, 34.95], [0.19, 1.47, 33.28], [5.32, 2.21, 32.02], [0.19, 1.47, 29.18], [5.32, 2.21, 27.91], [0.19, 1.47, 26.24], [5.33, 2.21, 24.68], [0.18, 1.45, 23.01], [5.32, 2.17, 21.7], [3.12, 2.95, 39.4], [0.92, 3.68, 38.14], [3.13, 2.95, 36.5], [0.93, 3.68, 34.95], [3.12, 2.95, 33.28], [0.93, 3.68, 32.02], [3.12, 2.95, 29.18], [0.93, 3.68, 27.91], [3.12, 2.95, 26.24], [0.93, 3.68, 24.7], [3.14, 2.93, 23.01], [0.93, 3.68, 21.85], [4.59, 0.0, 39.4], [2.39, 0.74, 38.14], [4.59, 7.37, 36.5], [2.39, 0.74, 34.95], [4.59, 7.36, 33.28], [2.39, 0.74, 32.02], [4.59, 7.36, 29.18], [2.39, 0.74, 27.91], [4.59, 7.36, 26.24], [2.39, 0.74, 24.68], [4.59, 0.0, 22.97], [2.44, 0.73, 21.69], [1.66, 5.89, 39.4], [6.79, 6.63, 38.14], [1.66, 5.89, 36.5], [6.79, 6.63, 34.95], [1.66, 5.89, 33.28], [6.79, 6.63, 32.02], [1.66, 5.89, 29.18], [6.79, 6.63, 27.91], [1.66, 5.89, 26.24], [6.79, 6.63, 24.68], [1.67, 5.91, 23.01], [6.74, 6.64, 21.7]], "largest_force_eV_per_A": 0.057}, "notes_on_the_results": {"warnings": ["Alone, the slab of ZrSi₂ has rearranged, moving an atom of Si by 1.7 Å. Its bare levels are that slab's, and the work is measured against it.", "The method joins the film to the table's slab again only where under 0.5 J/m² of work is left, so this joined cell is the search's own, and may not be the lowest. A lower one would have a higher work, and could have another line-up and dipole.", "The comparison with measurements had each search's own bare slabs and joined cell, so it doesn't test a work that is found this way."]}, "run_times": ["structure search with the learned potential PET-MAD and D3 (108 atoms): 93 s on 16 vCPUs (AMD EPYC).", "r²SCAN+rVV10 relaxation of a slab in our DFT code, 7 runs (48 to 108 atoms): 21 to 346 s each on 16 vCPUs (AMD EPYC, Intel Xeon).", "r²SCAN+rVV10 single point of a slab in our DFT code, 7 runs (48 to 108 atoms): 17 to 230 s each on 16 vCPUs (AMD EPYC, Intel Xeon).", "r²SCAN+rVV10 single point of the table's slab in our DFT code (48 atoms): 31 s on 16 vCPUs (AMD EPYC)."]}